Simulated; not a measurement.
{"formula": "LaNiZn2", "space_group": "R3m", "property": "Bader charges", "method": {"name": "r²SCAN, with Bader's analysis of the density", "program": "our DFT code", "known_error": "In our tests on over 100 crystals, our DFT code's and VASP's mean charges of an element differed by 0.01 e in the median, and by about 0.3 e at most, in perchlorates, where our DFT code's match a calculation with all the electrons."}, "notes": ["Sites are numbered by element in the order of the structure's list, and are given only where an element's atoms differ by 0.05 e or more.", "A Bader charge is not an oxidation state: in a salt it's usually smaller, and in an alloy it also counts how the atoms share the space.", "Our own script averages the atoms' charges, and gives any maximum of the density on a bond between two like atoms of a non-metal or metalloid to those atoms.", "Electrons between the atoms, as in an electride, count as an atom's unless the density has a maximum there."], "structure": {"cell": {"a": 4.279, "c": 14.818}, "sites": [["La", "3a", 0, 0, 0], ["Ni", "3a", 0, 0, 0.1852], ["Zn", "3a", 0, 0, 0.5185], ["Zn", "3a", 0, 0, 0.7998]], "relaxed_in": "r²SCAN", "starting_structure": "a calculated one from the Alexandria database"}, "values": {"mean_charges_e": {"La": 1.32, "Ni": -0.71, "Zn": -0.31}, "charges_of_unlike_sites_e": {"Zn1": -0.21, "Zn2": -0.4}, "mean_basin_volumes_Å3": {"La": 24.7, "Ni": 17.6, "Zn": 18.0}}, "ground_state": {"method": "r²SCAN", "program": "our DFT code", "energy_above_hull_meV_per_atom": 72, "magnetic_order": "none"}, "notes_on_the_results": {"notes": ["The remaining notes are on the crystal's structure and ground state.", "The crystal lies 72 meV per atom above another structure of this formula, one built by analogy with a form of LaMg₂Ni, in space group Cmcm."]}, "run_times": {"this_property": ["Our DFT code, r²SCAN single point with Bader charges (4 atoms, 3,125 k-points): 79 s on 4 vCPUs (Intel Xeon)."]}}